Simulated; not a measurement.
{"formula": "FeRuO4", "space_group": "P2_1/c", "property": "electric field gradients and quadrupole couplings", "method": {"name": "r²SCAN+U (U = 2.5 eV on Fe)", "program": "dft", "known_error": "In our tests on 74 crystals, none a known magnet or with a U, 83 quadrupole couplings lay typically 10% from the measured ones, but small ones can be far off, and in four salts with nearly degenerate d orbitals Fe's Mössbauer splittings were mostly 1.6 to 3 times too large."}, "notes": ["The gradients are for atoms at rest. Vzz is the tensor's principal value of largest size. A coupling is the size of eQVzz/h, for the isotope's tabulated quadrupole moment Q (Stone, IAEA, INDC(NDS)-0833, 2021). A site's number counts its element's sites in the structure's order.", "The gradients are those of the magnetic state, whose order, uneven filling of the orbitals or slight distortion can give a site a gradient or an asymmetry that the structure's symmetry forbids. Where it makes a site's atoms differ, the largest is given. An NQR line leaves out the hyperfine field of that order, which would split it.", "The remaining notes are on the crystal's structure and ground state.", "r²SCAN+U can choose the wrong magnetic order, or give one to a crystal that really has none."], "caution": "Some of these results are doubtful; see the notes after them.", "values": {"sites": {"Fe": {"Vzz_1e21_V_per_m2": 2.72, "asymmetry": 0.93}, "Ru": {"Vzz_1e21_V_per_m2": -5.68, "asymmetry": 0.58, "isotope": "101Ru", "quadrupole_coupling_size_MHz": 63.2, "highest_NQR_line_MHz": 17.9}, "O1": {"Vzz_1e21_V_per_m2": -6.64, "asymmetry": 0.5, "Vzz_axis": "at 90° to its shortest bond (to Ru)", "isotope": "17O", "quadrupole_coupling_size_MHz": 4.11, "highest_NQR_line_MHz": 1.18}, "O2": {"Vzz_1e21_V_per_m2": 7.31, "asymmetry": 0.92, "Vzz_axis": "at 21° to its shortest bond (to Ru)", "isotope": "17O", "quadrupole_coupling_size_MHz": 4.52, "highest_NQR_line_MHz": 1.21}}}, "structure": {"cell": {"a": 5.486, "b": 4.571, "c": 5.484, "beta": 113.27}, "sites": [["Fe", "2a", 0, 0, 0], ["Ru", "2d", 0.5, 0, 0.5], ["O", "4e", 0.1616, 0.1924, 0.3592], ["O", "4e", 0.3539, 0.7064, 0.6623]], "relaxed_in": "r²SCAN+U (U = 2.5 eV on Fe)", "starting_structure": "a calculated one from the Alexandria database"}, "ground_state": {"method": "r²SCAN+U", "program": "dft", "energy_above_hull_meV_per_atom": 0, "magnetic_order": "antiferromagnetic"}, "notes_on_the_results": {"notes": ["By Löwdin's projections, O1's p orbital along the axis of Vzz holds 1.76 electrons, and the two across it 1.63 each on average; O2's p orbital along the axis of Vzz holds 1.53 electrons, and the two across it 1.71 each on average. These counts move charge from anions to cations, so they compare only between sites with like neighbours, and to about 0.03 electron. In our tests an imbalance of under 0.2 electron followed the gradient poorly.", "Where the asymmetry is near 1, Vzz's sign and axis say little.", "The remaining notes are on the crystal's structure and ground state.", "The electrons with a U may settle in several states, and this is the lowest that a search found in this cell.", "The crystal has moments on Ru, which has no U, and in our tests on such compounds the gap in r²SCAN+U was typically a third of HSE06's.", "The ground state leaves out spin–orbit coupling, which is strong on Ru, and can change or remove the moments, and with them the order and any gap."]}, "run_times": {"this_property": ["r²SCAN+U single point with electric field gradients (12 atoms, 288 k-points, spin-polarised): 34 s on 16 vCPUs (AMD EPYC).", "r²SCAN+U single point (12 atoms, 288 k-points, spin-polarised): 36 s on 16 vCPUs (AMD EPYC).", "Together these used 19 vCPU-minutes."]}}